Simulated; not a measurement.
{"formula": "Ga4SiO8", "space_group": "C2/m", "property": "band gap's change with temperature", "method": {"name": "the non-adiabatic theory of Allen, Heine and Cardona, with r²SCAN's electrons and harmonic phonons from displaced atoms in a supercell, and a learned potential's thermal expansion", "program": "VASP 6.6.1, with our DFT code for the Born charges, the electronic permittivity and the expansion's effect on the gap; UPET 0.3.1 for the learned potentials; phonopy 4.13.0 to test the phonons; and our own scripts for the force constants, the longest polar waves, Fröhlich's estimate and the expansion", "known_error": "In our tests on tetrahedral group IV, III–V and II–VI semiconductors, 12 slopes near 300 K were typically 12% off measurement, mostly too gentle, and 15 zero-point shifts 40% off (most against the values in Miglio et al., arXiv:2011.12765), mostly too large in size, but other crystals may err far more: in LiH the method missed nearly all of the gap's measured fall from 0 to 300 K."}, "notes": ["Each shift, and each change of the cell, is from the static crystal, whose atoms are at rest. A band edge's shift is positive upward in energy. The edges' wave vectors are the ground state's, and a real or warm crystal may order its valleys otherwise. Excitons, spin–orbit coupling and the phonons' anharmonicity are left out.", "The thermal expansion is by the quasi-harmonic approximation to first order, in the learned potential PET-OMAD, on a structure that the potential relaxed and DFT didn't. Its strains are put on the cell that is given, and DFT gives their effect on the gap.", "Such potentials' expansions are typically 10 to 20% off measurement, and sometimes far more, and they often err on which axis expands more.", "The phonons were calculated in one supercell, of 78 atoms and with one wave vector for its electrons, and interpolated to a mesh of 24×24×8, with a correction for longer polar waves.", "A broadening of the levels by 20 meV leaves the polar phonons' part of the slope unsure by about 20%, and usually too steep.", "Fröhlich's binding, αħω, is what the field of the polar phonons alone would give a carrier at its band edge, and is only for comparison. Its mass is the square of the mean of √m over directions and over the edge's bands, a polar phonon's energy from the edge.", "A band edge's k is in the reciprocal vectors of the cell that is given.", "The gap at 300 K is the ground state's gap plus the shift, so it has that gap's error.", "The remaining notes are on the crystal's structure and ground state.", "The gap in r²SCAN is typically 20 to 30% too narrow, by our tests."], "caution": "Some of these results are doubtful; see the notes after them.", "values": {"slope_at_300_K_meV_per_K": -0.8, "zero_point_shift_meV": -678, "shift_at_300_K_meV": -799, "change_from_0_to_300_K_meV": -121, "band_gap_at_300_K_in_r²SCAN_eV": 2.61, "by_vibrations_at_a_fixed_lattice": {"slope_at_300_K_meV_per_K": -0.63, "zero_point_shift_meV": -607, "shift_at_300_K_meV": -703}, "by_thermal_expansion": {"slope_at_300_K_meV_per_K": -0.17, "zero_point_shift_meV": -72, "shift_at_300_K_meV": -96}, "valence_edge_at_a_fixed_lattice": {"at": "a point near k = (0.56, 0, −0.31)", "slope_at_300_K_meV_per_K": 0.36, "zero_point_shift_meV": 426, "shift_at_300_K_meV": 481}, "conduction_edge_at_a_fixed_lattice": {"at": "Γ", "slope_at_300_K_meV_per_K": -0.27, "zero_point_shift_meV": -181, "shift_at_300_K_meV": -222}, "frohlich_coupling": {"hole": 6.4, "electron": 1.4}, "frohlich_binding_meV": {"hole": 508, "electron": 115}, "frohlich_mass_m_e": {"hole": 6.3, "electron": 0.32}, "mean_electronic_permittivity": 3.5, "mean_static_permittivity": 10.4, "mean_polar_phonon_meV": 80, "mean_phonon_meV": 54, "rms_displacement_along_one_axis_pm": {"O": {"0 K": 5.2, "300 K": 7.3}, "Si": {"0 K": 4.2, "300 K": 6.4}, "Ga": {"0 K": 3.5, "300 K": 6.1}}, "volume_change_in_a_learned_potential_percent": {"0 K": 0.75, "300 K": 0.95}, "axes_change_at_300_K_in_a_learned_potential_percent": {"a": 0.8, "b": 0.33, "c": 0.28}}, "structure": {"cell": {"a": 12.291, "b": 2.942, "c": 9.311, "beta": 126.2}, "sites": [["Ga", "4i", 0.2435, 0, 0.6434], ["Ga", "4i", 0.461, 0, 0.2774], ["Si", "2a", 0, 0, 0], ["O", "4i", 0.1156, 0, 0.7031], ["O", "4i", 0.1523, 0, 0.2066], ["O", "4i", 0.3544, 0, 0.5367], ["O", "4i", 0.4447, 0, 0.0681]], "relaxed_in": "r²SCAN", "starting_structure": "a calculated one from the Alexandria database"}, "ground_state": {"method": "r²SCAN", "program": "our DFT code", "energy_above_hull_meV_per_atom": 65, "band_gap_eV": 3.41, "magnetic_order": "none"}, "notes_on_the_results": {"notes": ["Relaxed again for the vibrations, in the same cell, the atoms move by up to 0.01 Å.", "A second learned potential, PET-MAD, gives its own expansion, likewise of a structure that it relaxed, which moves the gap by −52 meV at 0 K and −56 meV at 300 K, with a slope of −0.055 meV/K.", "Halving that mesh moves the shifts at 0 and 300 K by 18 and 16 meV, and the slope by 0.02 meV/K.", "A hole couples so strongly that it may well trap itself, which this theory leaves out.", "In VASP's runs for the vibrations, the gap between the wave vectors of the ground state's edges is 3.36 eV before any shift."]}, "run_times": {"this_property": ["Our DFT code, r²SCAN single point, 8 runs (13 atoms): from 6 s (81 k-points) to 20 s (300 k-points) on 4 vCPUs (AMD EPYC), summing to 1.9 min.", "Our DFT code, r²SCAN DFPT permittivity and Born charges with their ground state (13 atoms, 81 k-points, further k-points of its own for the field's response): 27 s on 16 vCPUs (AMD EPYC).", "The learned potential PET-OMAD, relaxation, and quasi-harmonic phonons in supercells (13-atom unit cell): 8.9 min on 4 vCPUs (AMD EPYC).", "Our DFT code, r²SCAN single point with band energies, 7 runs (13 atoms, 81 k-points): from 10 s (bands at 64 k-points) to 14 s (bands at 65 k-points) on 4 vCPUs (AMD EPYC), summing to 82 s.", "The learned potential PET-MAD, relaxation, and quasi-harmonic phonons in supercells (13-atom unit cell): 6.7 min on 4 vCPUs (Intel Xeon).", "Our DFT code, r²SCAN single point with band energies (13 atoms, 81 k-points, bands at 1 k-point): 7 s on 4 vCPUs (AMD EPYC)."]}}